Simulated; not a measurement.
{"formula": "Mn3B4", "space_group": "Immm", "property": "lattice thermal conductivity", "of": {"temperature_K": 600}, "method": {"name": "the phonons' Boltzmann equation with three-phonon, four-phonon and isotope scattering but none by electrons or spins, and wave-like tunnelling between branches, on forces from r²SCAN", "program": "The DFT code, phono3py 4.13 and FourPhonon 1.3, with our own scripts for the force constants", "known_error": "In our test on six metals, against the lattice's part in published calculations that have the electrons' scattering, three came within 15% and three were about 2 to 4 times too high, and four carbides and nitrides that we checked for their high values were 4 to 9 times too high."}, "notes": ["The conductivity is a mean over directions, for the perfect lattice as it is at 0 K, whether or not that survives to this temperature.", "The force constants were fitted to the forces in 148 randomly displaced supercells, without the long-range forces of Born charges, which need a gap.", "The forces are those of the ferromagnetic state that was calculated, at 0 K. Heat that the spins carry is left out, and so is their scattering of phonons. That scattering would lower the lattice's part, above all where the spins are disordered.", "In r²SCAN the crystal has no gap, or one of under 0.1 eV. Heat that electrons carry, which is most of a good metal's, is left out, and so is their scattering of phonons. In our test, InAs, InSb and black phosphorus, whose calculated gaps are under 0.1 eV, came within 13% of their measured conductivities. Cu, TiC and θ-TaN came within 15% of the lattice's part in published calculations that have that scattering, but W was 4 times as high. Al was about 2 to 3.5 times as high as published even without it. TiN, HfN, TaC and NbC, which were checked for their high values, were 4 to 9 times as high as published lattice parts.", "The strongest bonds set the cubic forces' share, which says little of a loosely held atom.", "The carriers' medians are weighted by the heat that each mode carries, and that of the free path needn't be the product of the other two. These medians follow whichever modes still carry the heat, so more scattering can raise them.", "Branches are counted from the lowest at each wavevector.", "The phonons' mesh has 1,530 wavevectors, and a listed mode's share of the heat is that of all its equivalent wavevectors together. The modes nearest Γ also stand for the longer waves that the mesh misses, so their shares, and those of the lowest frequencies, depend on the mesh.", "Tunnelling between branches is in the conductivity, and is left out of the shares of the heat and of the medians. Tunnelling isn't calculated again for any figure in grains, with one isotope or without four-phonon scattering.", "The grains' walls are taken to scatter every phonon.", "The heat capacity and the diffusivity too are the vibrations' alone.", "The supercells' electrons are smeared by 0.2 eV, which weakens any anomaly that comes from the Fermi surface.", "Wavevectors q are in the reciprocal axes of the conventional cell.", "The remaining notes are on the crystal's structure and ground state.", "r²SCAN can give a metal moments that are too large, or that the real one lacks, and can choose the wrong order."], "caution": "Some of these results are doubtful; see the notes after them.", "values": {"conductivity_W_per_m_K": 24, "conductivity_by_axis_W_per_m_K": {"a": 29, "b": 23, "c": 20}, "isotopically_pure_conductivity_W_per_m_K": 24, "conductivity_in_100_nm_grains_W_per_m_K": 14, "lattice_thermal_diffusivity_mm2_per_s": 5.3, "isochoric_heat_capacity_MJ_per_m3_K": 4.54, "heat_carriers": {"median_free_path_nm": 69, "median_speed_km_per_s": 4.8, "median_lifetime_ps": 14, "percent_of_heat_capacity_that_carries_half_the_heat": 0.94}, "frequency_below_which_heat_is_carried_cm-1": {"50%": 131, "90%": 211}, "percent_of_heat_by_frequency_cm-1": {"0 to 100": 30, "100 to 150": 35, "150 to 200": 23, "200 to 250": 7, "250 to 300": 2, "over 300": 3}, "percent_of_heat_by_branch": {"1": 30, "2": 24, "3": 35, "4": 3, "5": 3, "6": 1, "7 to 21": 5}, "modes_that_carry_the_most_heat": [{"branch": 3, "at": "q = (0, 0, 1/3)", "equivalent_wavevectors": 2, "frequency_cm-1": 79, "speed_km_per_s": 8.8, "lifetime_ps": 45, "percent_of_heat": 3.0}, {"branch": 3, "at": "q = (1/17, 1/15, 1/3)", "equivalent_wavevectors": 8, "frequency_cm-1": 113, "speed_km_per_s": 8.0, "lifetime_ps": 18, "percent_of_heat": 2.7}, {"branch": 3, "at": "q = (1/17, 0, 0)", "equivalent_wavevectors": 2, "frequency_cm-1": 62, "speed_km_per_s": 9.1, "lifetime_ps": 51, "percent_of_heat": 2.6}, {"branch": 3, "at": "q = (1/17, 0, 1/3)", "equivalent_wavevectors": 4, "frequency_cm-1": 98, "speed_km_per_s": 8.5, "lifetime_ps": 26, "percent_of_heat": 2.5}, {"branch": 3, "at": "q = (0, 1/15, 0)", "equivalent_wavevectors": 2, "frequency_cm-1": 56, "speed_km_per_s": 7.4, "lifetime_ps": 61, "percent_of_heat": 2.4}, {"branch": 3, "at": "q = (0, 1/15, 1/3)", "equivalent_wavevectors": 4, "frequency_cm-1": 97, "speed_km_per_s": 8.2, "lifetime_ps": 21, "percent_of_heat": 1.9}, {"branch": 3, "at": "q = (2/17, 0, 1/3)", "equivalent_wavevectors": 4, "frequency_cm-1": 139, "speed_km_per_s": 7.7, "lifetime_ps": 28, "percent_of_heat": 1.7}, {"branch": 3, "at": "q = (2/17, 1/15, 1/3)", "equivalent_wavevectors": 8, "frequency_cm-1": 149, "speed_km_per_s": 7.3, "lifetime_ps": 16, "percent_of_heat": 1.6}], "heat_capacity_weighted_anharmonic_linewidth_percent_of_frequency": 1.4, "cubic_forces_at_classical_thermal_displacements_percent_of_harmonic": 20, "four_phonon_percent_of_heat_carrying_phonons_scattering": 5, "tunnelling_percent_of_conductivity": 1}, "structure": {"cell": {"a": 2.943, "b": 3.004, "c": 12.876}, "sites": [["Mn", "2a", 0, 0, 0], ["Mn", "4j", 0.5, 0, 0.1873], ["B", "4i", 0, 0, 0.4334], ["B", "4j", 0.5, 0, 0.3585]], "relaxed_in": "r²SCAN", "starting_structure": "a measured one from the Crystallography Open Database"}, "ground_state": {"method": "r²SCAN", "program": "dft", "energy_above_hull_meV_per_atom": 20, "magnetic_order": "ferromagnetic"}, "notes_on_the_results": {"notes": ["Its phonons live so long that scattering by electrons, which is left out, may well dominate. So the conductivity may be several times too high, and fall too fast with temperature.", "The conductivity would be 6% higher without four-phonon scattering, and unchanged in the relaxation-time approximation.", "Our own correction for the longest sound waves, which phono3py's mesh samples poorly, gives 10% of the conductivity.", "A separate calculation of its harmonic spectrum, by frozen waves, found no imaginary mode at its own wavevectors."]}, "run_times": {"this_property": ["Drawing of randomly displaced supercells: 1 s on 4 vCPUs (AMD EPYC).", "r²SCAN single point, 152 runs (spin-polarised): from 26 s (21 atoms, 108 k-points) to 3.4 min (35 atoms, 4×4×4 k-mesh) on 16 vCPUs, summing to 3.4 h.", "phono3py and FourPhonon, phonon Boltzmann transport with three-phonon scattering and randomly sampled four-phonon processes, after a fit of force constants to given forces (7 atoms, 1,530 three-phonon q-points): 3.8 min on 16 vCPUs (Intel Xeon).", "Together these used 56 vCPU-hours."]}}